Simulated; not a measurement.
{"formula": "C14H26N4", "space_group": "P-1", "property": "band gap", "method": {"name": "HSE06, without phonons or spin–orbit coupling, but for the values that name the coupling", "program": "dft", "known_error": ""}, "notes": ["Coordinates of k are in the reciprocal axes of the conventional cell."], "values": {"band_gap_eV": 3.37, "gap_type": "indirect", "valence_top_at": "zone-boundary point k = (0, 0, 0.5)", "conduction_bottom_at": "zone-boundary point k = (0.5, 0.5, 0)", "least_direct_gap_eV": 3.49, "least_direct_gap_at": "zone-boundary point k = (0.5, 0.5, 0)", "band_gap_with_spin_orbit_eV": 3.37}, "structure": {"cell": {"a": 4.707, "b": 6.045, "c": 12.365, "alpha": 84.11, "beta": 89.38, "gamma": 74.92}, "sites": [["C", "2i", 0.0374, 0.4154, 0.3626], ["C", "2i", 0.0847, 0.4948, 0.2441], ["C", "2i", 0.1255, 0.1488, 0.138], ["C", "2i", 0.2418, 0.1835, 0.405], ["C", "2i", 0.245, 0.986, 0.3369], ["C", "2i", 0.36, 0.0191, 0.2214], ["C", "2i", 0.3707, 0.5723, 0.9723], ["H", "2i", 0.0355, 0.9526, 0.8689], ["H", "2i", 0.0228, 0.9607, 0.3326], ["H", "2i", 0.0701, 0.5465, 0.4125], ["H", "2i", 0.0321, 0.3245, 0.7742], ["H", "2i", 0.1934, 0.5888, 0.6287], ["H", "2i", 0.1835, 0.1369, 0.4887], ["H", "2i", 0.2221, 0.1654, 0.0569], ["H", "2i", 0.3182, 0.4812, 0.2293], ["H", "2i", 0.276, 0.7399, 1.0013], ["H", "2i", 0.3835, 0.827, 0.3793], ["H", "2i", 0.4671, 0.2024, 0.4093], ["H", "2i", 0.4581, 0.852, 0.1919], ["H", "2i", 0.537, 0.1062, 0.2228], ["N", "2i", 0.0321, 0.6259, 0.8333], ["N", "2i", 0.2641, 0.4963, 0.8915]], "relaxed_in": "r²SCAN+rVV10", "starting_structure": "a measured one from the Crystallography Open Database"}, "ground_state": {"method": "r²SCAN+rVV10", "program": "dft", "energy_above_hull_meV_per_atom": 160, "band_gap_eV": 2.56, "magnetic_order": "none"}, "notes_on_the_results": {"notes": ["Spin–orbit coupling doesn't change the gap in r²SCAN on this structure, and so is taken not to change HSE06's.", "The remaining notes are on the crystal's structure and ground state.", "Its volume ends 6% smaller than in the measured structure from which it began. The calculation leaves out thermal and zero-point expansion."]}, "run_times": {"this_property": ["HSE06 single point with band energies (44 atoms, 30 k-points, bands at 6 k-points): 19 s on 16 vCPUs (AMD EPYC).", "r²SCAN single point, 2 runs (44 atoms): 6 s (30 k-points) and 10 s (140 k-points) on 16 vCPUs (AMD EPYC).", "r²SCAN single point with band energies, 3 runs (44 atoms, 30 k-points): from 7 s (bands at 38 k-points) to 11 s (bands at 111 k-points) on 16 vCPUs (AMD EPYC), summing to 25 s.", "r²SCAN+SOC single point with band energies (44 atoms, 30 k-points, with a search for the band edges over many further k-points): 15 s on 16 vCPUs (AMD EPYC).", "Together these used 20 vCPU-minutes.", "Of these, the runs added for a study of the band edges with spin–orbit coupling (methods run: r²SCAN, r²SCAN+SOC) used 15 vCPU-minutes.", "A calculation may also rest on runs that weren't added for it."]}}